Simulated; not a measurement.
{"formula": "SrNi2Ir", "space_group": "R3m", "property": "plasma frequency and Fermi velocity", "method": {"name": "r²SCAN", "program": "The DFT code and BoltzTraP2 26.3.1", "known_error": "In our tests on 28 metals, its plasma frequencies missed the measured ones by 13% in the median and were mostly too high, most of all in the magnets Fe and FeSn, at 1.7 and 2.6 times the measured."}, "notes": ["BoltzTraP2 interpolated the bands from 264 irreducible k-points. The sums over the Fermi surface are at 300 K, without spin–orbit coupling. The plasma frequency is Drude's, unscreened. All electrons are taken to have one mean free path λ, which isn't calculated. Correlations that make electrons heavier are left out.", "These are the figures of the magnetic order that is given, and can change much with that order."], "caution": "The crystal's structure or ground state is in some doubt; see the notes after the results.", "structure": {"cell": {"a": 4.167, "c": 15.787}, "sites": [["Sr", "3a", 0, 0, 0], ["Ni", "3a", 0, 0, 0.1786], ["Ni", "3a", 0, 0, 0.4933], ["Ir", "3a", 0, 0, 0.8156]], "relaxed_in": "r²SCAN", "starting_structure": "a calculated one from the Alexandria database"}, "values": {"plasma_frequency_eV": 2.6, "rms_fermi_velocity_1e5_m_per_s": 2.53, "resistivity_times_mean_free_path_1e-16_ohm_m2": 31.9, "lowest_plasma_frequency_eV": 1.47, "highest_plasma_frequency_eV": 3.01, "resistivity_times_mean_free_path_along_best_axis_1e-16_ohm_m2": 23.0, "resistivity_times_mean_free_path_along_worst_axis_1e-16_ohm_m2": 139, "spin_polarisation_of_current_percent": 90}, "ground_state": {"method": "r²SCAN", "program": "dft", "energy_above_hull_meV_per_atom": 49, "magnetic_order": "ferromagnetic", "kind_of_order_is_decided_in_this_method": false}, "notes_on_the_results": {"notes": ["The plasma frequency is 3.01 eV in the ab plane and 1.47 along c, with a root mean square of 2.60.", "The resistivity times λ is 23.0 × 10⁻¹⁶ Ω m² in the ab plane and 139 along c, with a harmonic mean of 31.9.", "The mean plasma frequency is 2.54 eV for the majority spin and 0.57 eV for the minority spin, which add in squares. In these sums the two spins have 0.20 and 0.60 states per eV and atom, with root-mean-square velocities of 4.95 and 0.65 × 10⁵ m/s. With one relaxation time, the current's spin polarisation is 90%, in favour of the majority spin.", "The remaining notes are on the crystal's structure and ground state.", "Another structure of this formula, one from Alexandria in space group R-3m, lies 25 meV per atom below the crystal.", "The magnetic order is undecided, since the lowest states are too close to rank with confidence. DFT often gives a metal weak moments that the real one lacks, so this one's may not be real.", "Spin–orbit coupling takes the ground state's density of states at the Fermi level from 0.70 to 0.33 per eV per atom. So large a change may come from a sharp peak, and is then unreliable."]}, "run_times": {"this_property": ["r²SCAN single point with band energies, 3 runs (4 atoms, 3,456 k-points, spin-polarised): from 29 s (bands at 133 k-points) to 58 s (bands at 320 k-points) on 16 vCPUs (Intel Xeon), summing to 2.1 min.", "BoltzTraP2, band interpolation and Boltzmann transport, 2 runs (4 atoms): 8 s (8 bands, 133 irreducible k-points) and 8 s (7 bands, 264 irreducible k-points) on 4 vCPUs (AMD EPYC).", "Together these used 34 vCPU-minutes."]}}